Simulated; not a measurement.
{"formula": "YIrIn5", "space_group": "P4/mmm", "property": "surface energy and work function", "of": {"face": "(1 0 0)", "termination": "half a plane of In, with YIrIn2 at 2.32 Å beneath it as cut"}, "method": {"name": "r²SCAN on a slab", "program": "dft", "known_error": "In our r²SCAN tests, work functions were 0.2 eV too low on average and up to 0.7 (37 faces of 16 crystals), and five elements' mean surface energies within 21% of measurement; compounds' are untested."}, "notes": ["The surface stress is rough: in our test on one face of a metal, it went from 0.8 to 1.9 N/m with the mesh and the thickness.", "The cut leaves half of one plane on each side, and a face that ends in a whole plane can have very different values.", "The cut breaks 20.3 In–In (2.96 to 3.28 Å), 11.6 Y–In (3.23 to 3.28 Å) and 5.8 Ir–In (2.75 Å) bonds per nm², for the two new faces together.", "The slab is bare and stoichiometric. A learned potential (PET-OMat) chose its cut and starting positions, from which r²SCAN relaxed it. A reconstruction may have been missed, and no other thickness was tried.", "The values leave out spin–orbit coupling."], "structure": {"cell": {"a": 4.644, "c": 7.444}, "sites": [["Y", "1a", 0, 0, 0], ["Ir", "1b", 0, 0, 0.5], ["In", "1c", 0.5, 0.5, 0], ["In", "4i", 0, 0.5, 0.3012]], "relaxed_in": "r²SCAN", "starting_structure": "a calculated one from the Open Quantum Materials Database", "slab": {"atoms": 42, "thickness_A": 13.9, "surface_cell": {"a": 4.64, "b": 14.89, "gamma": 90.0}}}, "values": {"surface_energy_J_per_m2": 0.98, "work_function_eV": 4.24, "tensile_surface_stress_averaged_over_directions_N_per_m": 2.0, "outer_atoms_move_out_from_slab_middle_A": {"In": 0.0}}, "ground_state": {"method": "r²SCAN", "program": "dft", "energy_above_hull_meV_per_atom": 0, "magnetic_order": "none"}, "notes_on_the_results": {"notes": ["Another cut of this face gives 0.96 J/m², as the mean of its two sides."]}, "run_times": {"this_property": ["The learned potential PET-OMat, first guess at the structure, which DFT may not use (7 atoms): 7 s on 4 vCPUs (Intel Xeon).", "The learned potential PET-OMat, screening and relaxations of candidate slabs, 3 runs (at most 112 atoms): from 47 s (1 face) to 4.2 min (13 faces) on 16 vCPUs (AMD EPYC), summing to 5.8 min.", "r²SCAN relaxation in a fixed cell, 5 runs (cell with vacuum): from 21 s (14 atoms, 64 k-points, 4 steps) to 2.0 min (42 atoms, 24 k-points, 6 steps) on 16 vCPUs (Intel Xeon), summing to 5.4 min.", "r²SCAN single point, 6 runs: from 13 s (14 atoms, 9×9×9 k-mesh) to 94 s (35 atoms, 54 k-points, cell with vacuum) on 16 vCPUs (Intel Xeon), summing to 6.0 min.", "r²SCAN single point, 4 runs: from 27 s (7 atoms, 1,296 k-points) to 77 s (7 atoms, 1,458 k-points) on 4 vCPUs (Intel Xeon), summing to 3.8 min.", "Together these used 4.9 vCPU-hours.", "These runs were for 5 cuts of its faces together."]}}